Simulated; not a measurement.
{"property": "core-level binding energies and their shifts (XPS)", "surface": "β-Si₃N₄(0001) with 6.0 Si–H and 6.0 NH per nm²", "species": "HBr (hydrogen bromide), after a reaction on the surface. It is split into Br (with no bond to the surface) and H (bonded to the surface's N). Within the adsorbate 1 Br–H bond opened.", "structure_from": "r²SCAN+rVV10 in our DFT code relaxed it, after a search with a learned potential. That search was for the whole adsorbate and met this product on the way, so other products may lie lower, and the barrier to it wasn't calculated. In that functional it lies at -0.66 eV from the clean slab and the free adsorbate.", "series": ["Core levels of the products of the adsorption of the hydrogen halides on β-Si₃N₄(0001) with 6.0 Si–H and 6.0 NH per nm², changing the halogen", "Core levels of the products of the adsorption of HBr on β-Si₃N₄(0001), changing how the surface is ended"], "slab": "The slab was cut from the bulk crystal, with five atomic planes. Its lowest layers are held at the bulk's places, and their cut bonds are capped with H. Its top was annealed with the learned potential PET-MAD-S 1.6, and r²SCAN+rVV10 then chose among several forms. Here its cell has 45 Si, 60 N, 37 H and Br in all, on 1.50 nm², which makes 0.67 of the added species per nm². The crystal's own narrow channels run straight through the slab, to its held back.", "definition": "A binding energy is the energy that takes one electron out of that atom's core shell, with the other electrons relaxed and the nuclei held, as in the main line of an X-ray photoelectron spectrum (XPS). It counts from the clean face's vacuum level, with the substrate's own lines held where they are on the clean face, as spectra are aligned in practice. A measured spectrum counts from the sample's Fermi level, and so lies several eV lower, so it's the distances between the lines here, the substrate's included, that compare with one. A shift is this line less the other, so that a positive one is a higher binding energy. Its initial-state part is the change in the depth of the shell's Kohn–Sham level without a hole, and its final-state part is the rest, which is negative where the hole is better screened. Satellites, multiplets and vibrations are left out.", "method": "Plane-wave PAW DFT in VASP 6.6.1, in r²SCAN, HSE06 and PBEsol, all on that one structure, with a cutoff of 450 eV, real-space projectors, Gaussian smearing of 0.05 eV, the Γ point, and the Coulomb kernel cut off across the vacuum. The PAW files are Si_GW, N_GW, H and Br_GW. Each energy is the difference of two self-consistent total energies, with and without the hole (ΔSCF). The hole is spherical and has no spin, and the rest of the core is frozen. The runs have no spin. The electron leaves the slab. Our own classical correction turns the thin slab, with a hole in every cell, into a thick solid with one hole. It treats the hole as a charge in a layered dielectric (after Komsa and Pasquarello, Phys. Rev. Lett. 110, 095505, 2013), whose permittivity is the slab's own answer to a field in r²SCAN. With a hole the bands' fillings are held, with few or no empty bands, so VASP's warnings of too few bands and of their order are expected. The energy is minimised until a step gains under 3 meV, or for at most 16 steps (twice, if those still gain over 30), in PBEsol from the ground state's orbitals, and then in each other functional from the last one's. That aims at the state which grows out of the ground state, though where the hole pulls an empty level down, electrons can drift into it. Charges are Bader's, from critic2, and count the hole's own. They're only a rough guide to a shift, since a hole makes its atom's basin swell, and the border between two atoms of one element moves easily. So a species' gain of Bader electrons overstates what the hole draws from the slab, most of all where its atom is bonded to the surface. A bond here is a distance within about 0.4 Å of the sum of two covalent radii.", "scale": "The calculation gives only differences, so each functional is made to match one measured line of each element, which no shift depends on: Br 3d5/2 at 77.36 eV in HBr gas (as given by Beach, 1985); N 1s at 405.52 eV in NH3 gas (as given by Jana and Herbert, 2023); Si 2p3/2 at 107.1 eV in SiH4 gas (our estimate from the 107.3 eV that Ozaki et al., 2016 give for Si 2p, which we take for the doublet's centre).", "known_errors": "Our lab check was on OH, water and small molecules on oxides, half of them on TiO₂. r²SCAN missed 14 measured shifts between two lines of one element in one sample by 0.30 eV on average, or 11% of their mean size (HSE06 by 0.31 eV and PBEsol by 0.29 eV), and by 1.1 at most, and had the right sign in 14 of the 14 of 0.2 eV or more. It missed 4 distances between lines of unlike elements by 0.34 eV on average, or 0.16% (HSE06 by 0.26 eV and PBEsol by 0.53 eV), and by 0.5 at most. That met our own marks. It had no case like this one, with such a species on this sort of substrate, so these values' errors may be larger. On the molecules by which we chose the PAW files, r²SCAN's shifts differed on average from those of all-electron PySCF, whose whole core relaxes, by 0.08 eV for Br (3%; 4 molecules; 0.01 eV in the final-state part alone), 0.04 eV for N (1%; 8 molecules; 0.02 eV in the final-state part alone) and 0.18 eV for Si (7%; 6 molecules; 0.11 eV in the final-state part alone). In tests on a few insulators and semiconductors, a line moved by 0.03 eV on average and 0.16 at most with the holes twice as far apart, at the same coverage (21 holes, in PBEsol); by 0.03 eV on average and 0.10 at most with a thicker slab (9 holes, in PBEsol); by 0.01 eV on average and 0.08 at most with a finer k-mesh (15 holes, in PBEsol); by 0.03 eV on average and 0.13 at most with a cutoff of 600 eV and exact projectors (9 holes, in r²SCAN). Between our thin slabs of one compound, the distance of the substrate's own lines from each other varies by up to about 0.4 eV (0.7 in SrTiO₃). No shift of a surface species from a free molecule was checked against measurements, and such a one also has the error of the face's vacuum level. The lines are for this coverage, and include the field of the species in the other cells. In three PBEsol tests outside metals, a quarter of the coverage moved a line by 0.14 to 0.37 eV, or 14 to 27% of the species' change to the vacuum level. A line also depends on its structure: bonds 0.02 Å shorter moved one molecule's Hf 4f by 0.22 eV.", "substrate": {"about": "Its own lines are of a hole on one atom near the clean slab's middle, which is only 3 Å under its outermost atoms, moved by their initial-state shifts to the mean of that element's atoms there.", "binding_energy_eV": {"Si 2p3/2": {"r²SCAN": 105.62, "HSE06": 105.61, "PBEsol": 105.51}, "N 1s": {"r²SCAN": 401.48, "HSE06": 401.49, "PBEsol": 401.62}}, "standard_deviation_of_those_atoms'_levels_in_r²SCAN_eV": {"Si": 0.02, "N": 0.11}, "electronic_permittivity_in_the_slab's_middle_in_r²SCAN": 4.1, "change_of_the_vacuum_level_from_the_clean_face's_in_r²SCAN_eV": 1.04}, "lines": [{"line": "Br 3d5/2", "atom": "Br1", "which_is": "Br (which has no bond to the surface)", "atoms_like_it_with_itself": 1, "hydrogen_bonds": ["accepted from N, 2.13 Å from the H", "accepted from N, 2.46 Å from the H", "accepted from N, 2.51 Å from the H"], "height_over_the_clean_face's_outermost_heavy_atom_ang": 2.1, "binding_energy_eV": {"r²SCAN": 71.46, "HSE06": 71.41, "PBEsol": 71.64}, "shifts": [{"from": "free HBr's Br bonded to H", "eV": {"r²SCAN": -5.9, "HSE06": -5.95, "PBEsol": -5.72}, "initial-state_part_in_r²SCAN_eV": -3.64, "final-state_part_in_r²SCAN_eV": -2.26}], "in_r²SCAN": {"bader_charge_without_and_with_the_hole_e": [-0.74, 0.04], "species'_gain_of_bader_electrons_with_the_hole": 0.21, "correction_for_the_hole's_images_already_included_eV": 2.17}}, {"line": "N 1s", "atom": "N2", "which_is": "surface N bonded to 2 H and 2 Si", "atoms_like_it_with_itself": 1, "bond_lengths_ang": {"H": [1.03, 1.08], "Si": [1.83, 1.84]}, "hydrogen_bonds": ["donated to Br, 2.13 Å from the H"], "height_over_the_clean_face's_outermost_heavy_atom_ang": -0.1, "binding_energy_eV": {"r²SCAN": 404.1, "HSE06": 404.15, "PBEsol": 404.05}, "shifts": [{"from": "the substrate's own line", "eV": {"r²SCAN": 2.61, "HSE06": 2.66, "PBEsol": 2.43}, "initial-state_part_in_r²SCAN_eV": 2.29, "final-state_part_in_r²SCAN_eV": 0.32}], "in_r²SCAN": {"bader_charge_without_and_with_the_hole_e": [-1.8, -1.55], "correction_for_the_hole's_images_already_included_eV": 1.93}}], "agreement_of_the_functionals": {"shifts_whose_sign_they_agree_on": 2, "shifts_whose_sign_they_disagree_on": 0, "their_mean_span": "0.23 eV, or 5% of the shifts' mean size"}, "clean_face's_top_atoms'_binding_energies_in_r²SCAN_eV": ["N bonded to H and 2 Si, 0.2 Å deep: 402.17", "N bonded to 3 Si, 0.0 Å deep: 401.46", "N bonded to 3 Si, 1.6 Å deep: 401.50"], "structure": {"about": "In Å, with z along the outward normal. The atoms with lines are numbered, and the rest of the species and the slab's nearest atoms follow.", "cell_ang": [[13.158, 0.0, 0.0], [-6.579, 11.395, 0.0], [0.0, 0.0, 20.0]], "atoms": ["Br1 0.00 0.00 0.00", "N2 1.77 -1.43 -2.22", "H 1.54 -2.36 -1.86", "H 1.32 -0.80 -1.46", "Si 3.61 -1.48 -2.25", "Si 0.75 -1.28 -3.74", "H -0.08 1.97 -1.46", "H -1.89 -0.74 -1.47", "H 3.96 -2.30 -1.09", "H -0.25 -2.70 -1.09", "N 3.92 -2.31 -3.72", "N -0.23 -2.69 -3.72", "N 4.11 0.14 -2.12", "H 2.18 1.54 -1.06", "N -0.24 0.10 -3.62", "N 1.74 -1.30 -5.15", "Si 3.06 1.52 -2.23", "H -2.65 1.49 -1.07", "Si -0.76 -3.46 -2.24", "N 2.16 1.46 -3.71", "Si 3.47 -1.48 -5.17", "N -0.03 2.57 -2.30", "N -2.47 -0.96 -2.30"]}, "run_times": ["the ground state of a slab in VASP, in PBEsol and then r²SCAN and then HSE06, with its answer to a field (143 atoms): 1,183 s on 16 vCPUs (AMD EPYC).", "a core hole of a slab in VASP, in PBEsol and then r²SCAN and then HSE06, 2 runs (143 atoms): 524 to 660 s each on 16 vCPUs (Intel Xeon)."]}